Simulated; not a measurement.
{"material": "amorphous SiO₂/largely crystalline HfO₂ with an oxide layer of 75% B and 25% La", "family": "dipole layers between amorphous silica and largely crystalline hafnia", "design": {"dopant": "B", "codopant": "La", "share": 25}, "added_cations_1e14_per_cm2": {"B": 5.44, "La": 1.81}, "method": "Learned potentials made this structure. NEP89 quenched the two films, and PET-MAD relaxed them, and then, with every mass set to 25 u, melted the middle of the stack at 5000 K, held it at 3200 K for 4.5 ps, cooled it to 1400 K in 9 ps and then to 100 K, and relaxed it. r²SCAN at 500 eV (PAW, Γ point, dipole correction) then relaxed it for up to 12 steps, towards 0.12 eV/Å. Atoms tagged 0 stayed where the potentials put them, and those tagged 2 moved as one body. The undoped stacks' and crystalline oxides' values were calculated beforehand in the DFT code, with the same PAW files. A threshold shift is the vacuum step of a blank, which is the same stack with a layer of HfO₂, less this stack's.", "check_against_measurements": "This method missed its check: for six elements, differences between mean shifts were 0.32 V off, where 0.25 was allowed and predicting no change gives 0.44. That supports a large change's direction, and not its size. The other quantities are unchecked.", "limits": "There is no silicon channel, gate metal or fixed charge, and the layer was put at the interface by hand. The potentials have no explicit long-range electrostatics. PET-MAD's energies favour large dipoles more than r²SCAN's do, so it probably exaggerates differences between layers. The slab's free faces can set its gap. The melt's height is fixed by an assumed volume for each oxide, which the added thickness mostly repeats.", "note": "This is one small glass. Its step scatters from glass to glass by 0.6 to 1.2 V, depending on the layer, so only the mean of many is a prediction. A state's shares are as the DFT code divides it among the atoms, and another division would give other shares.", "zero_of_the_shifts": "The blank only adds HfO₂ to HfO₂, which should shift nothing, yet its vacuum step lies 0.26 ± 0.05 V from that of the stack with no layer, for an unknown cause. So the zero of these shifts is unsure by about that much, and those from the blank were mostly more negative than the measured ones.", "threshold_shift_of_all_cells_V": {"mean": -0.348, "standard_error": 0.078, "cells": 126, "mean_from_the_stack_with_no_layer": -0.085}, "r2SCAN": {"vacuum_step_hafnia_less_silica_eV": 0.535, "slab_gap_eV": 3.843, "highest_filled_state_shares": {"O": 0.94, "Si": 0.0, "Hf": 0.06, "B": 0.0, "La": 0.0}, "lowest_empty_state_shares": {"O": 0.06, "Si": 0.01, "Hf": 0.0, "B": 0.0, "La": 0.93}, "threshold_shift_V": -0.989, "largest_force_left_eV_per_angstrom": 0.066, "dopants": {"B": {"effective_coordination_number": 2.93, "oxygen_bond_angstrom": 1.371, "share_of_its_oxygens_on_Si": 0.38, "share_of_its_oxygens_on_Hf": 0.56}, "La": {"effective_coordination_number": 4.46, "oxygen_bond_angstrom": 2.348, "share_of_its_oxygens_on_Si": 0.45, "share_of_its_oxygens_on_Hf": 0.45}}, "Si_O_Si_bridges": 43, "oxygens_on_one_Si": 10, "O_O_bonds": 0}, "structure_from_the_learned_potentials": {"cell_angstrom": [10.5, 10.5, 29.0], "elements": "O O Si Si Si O O O Si O O Si O O Si O Si O Si Si O O O O O Si O Si O O O O Si O Si Si O O Si O O O O Si O O O O O O Si O O Si O O O O O O Si O Si O Si Si O O O Si Si O O O O O O O Hf O O Hf O Hf O Hf Hf O Hf O Hf Hf O O Hf O O O Hf O O O O O O Hf O O Hf O O Hf O O Hf O Hf O Hf O Hf Hf Hf O Hf O Hf O O O Hf O O O O O O O O O Hf O O Hf O O O B B O O La B B O La O O O B B O O O", "tags": "11100011100110011011101000011110000000100010011110101111001111101011100022111121112122111221121122212221122111211111211112212211121212112211111211111111111111111111", "positions_angstrom": [[2.294, 8.407, 16.287], [0.244, 8.156, 11.209], [0.33, 6.777, 12.155], [5.177, 0.056, 6.882], [10.236, 8.836, 7.268], [8.065, 0.122, 8.582], [0.485, 2.708, 15.799], [2.242, 8.978, 9.89], [6.936, 0.877, 12.302], [1.141, 4.42, 7.662], [4.697, 5.555, 5.702], [1.463, 1.793, 12.142], [7.904, 10.194, 12.956], [2.021, 5.082, 5.297], [1.091, 3.98, 6.096], [4.085, 9.15, 11.824], [4.694, 9.736, 13.22], [6.965, 6.523, 6.845], [0.805, 8.232, 9.667], [5.28, 3.407, 9.035], [1.03, 6.72, 9.082], [5.476, 10.496, 8.445], [8.177, 6.728, 9.326], [4.266, 1.364, 6.483], [8.49, 2.088, 6.853], [3.159, 6.142, 5.828], [2.283, 10.496, 5.512], [6.684, 0.74, 9.207], [10.452, 1.46, 12.545], [1.756, 2.3, 10.564], [5.326, 3.692, 10.615], [9.384, 10.019, 6.472], [2.674, 8.983, 6.026], [4.204, 9.258, 6.603], [2.622, 1.268, 6.496], [8.585, 3.684, 6.509], [8.774, 4.814, 7.689], [2.877, 6.382, 7.415], [2.775, 1.752, 9.393], [6.706, 0.15, 6.276], [2.934, 7.616, 5.144], [1.292, 8.655, 6.857], [5.833, 8.616, 13.571], [8.154, 0.487, 7.004], [1.854, 2.555, 5.917], [7.71, 8.012, 11.64], [3.772, 2.86, 8.757], [5.493, 0.649, 12.996], [6.455, 2.308, 8.815], [9.471, 7.399, 7.076], [7.12, 3.346, 13.696], [7.084, 4.106, 5.918], [6.757, 5.689, 11.338], [7.352, 8.626, 13.078], [6.755, 0.496, 10.768], [3.558, 9.962, 14.296], [10.009, 3.853, 5.663], [5.543, 4.683, 8.065], [1.973, 0.148, 12.053], [9.43, 6.028, 11.67], [8.057, 6.569, 10.941], [5.795, 4.134, 13.19], [2.979, 9.93, 10.964], [2.164, 1.002, 8.055], [5.458, 4.814, 11.752], [2.068, 5.464, 8.478], [2.219, 2.666, 13.299], [3.666, 0.662, 10.192], [7.555, 2.353, 12.477], [8.352, 6.4, 7.708], [6.032, 5.204, 6.592], [10.206, 9.215, 8.849], [9.358, 3.238, 22.212], [1.853, 10.099, 21.593], [2.132, 1.649, 20.021], [9.789, 3.305, 18.33], [2.117, 6.698, 17.995], [4.07, 4.27, 15.609], [3.295, 8.499, 22.041], [10.114, 6.565, 18.005], [7.602, 4.308, 20.021], [0.933, 6.862, 16.313], [9.937, 8.582, 23.856], [5.824, 3.518, 20.879], [1.883, 1.504, 23.518], [3.064, 1.462, 21.855], [8.812, 8.486, 18.428], [5.087, 5.635, 20.905], [3.529, 1.965, 18.475], [4.112, 3.281, 22.008], [8.67, 1.32, 22.007], [0.773, 10.402, 19.807], [0.146, 8.486, 19.6], [6.794, 4.655, 22.752], [5.973, 10.484, 20.956], [0.835, 0.411, 15.353], [9.749, 6.932, 21.971], [7.196, 7.645, 23.783], [5.92, 6.519, 22.831], [4.884, 6.909, 18.221], [9.864, 10.074, 21.716], [1.488, 3.454, 21.718], [1.964, 8.55, 23.672], [6.718, 2.072, 21.901], [4.73, 9.614, 16.959], [0.61, 6.825, 23.432], [1.707, 6.714, 21.733], [4.649, 1.366, 20.221], [6.107, 7.296, 19.854], [2.312, 5.006, 20.068], [1.876, 4.93, 23.741], [8.758, 1.537, 18.595], [5.396, 9.283, 19.157], [7.807, 8.758, 20.134], [2.734, 10.388, 16.022], [4.986, 3.386, 18.844], [8.703, 5.142, 21.973], [1.655, 5.913, 11.754], [0.948, 3.418, 19.693], [6.924, 2.343, 14.945], [1.106, 6.659, 19.739], [3.007, 5.075, 22.032], [0.495, 3.287, 23.412], [7.144, 9.347, 17.484], [8.366, 8.442, 22.378], [9.879, 1.322, 23.7], [3.426, 8.291, 18.137], [10.153, 5.126, 20.167], [7.546, 0.94, 19.939], [7.363, 10.235, 22.376], [2.325, 3.45, 15.222], [9.9, 5.113, 23.753], [9.089, 1.279, 15.403], [5.38, 8.29, 21.594], [7.421, 6.724, 21.393], [2.887, 8.129, 20.071], [3.925, 6.666, 23.093], [4.291, 10.423, 22.279], [10.155, 1.629, 20.252], [7.885, 4.688, 16.601], [8.777, 5.05, 18.535], [2.402, 10.319, 18.239], [7.577, 6.735, 18.516], [0.671, 10.172, 23.306], [7.489, 1.847, 17.11], [2.862, 5.088, 9.835], [2.144, 3.299, 18.111], [8.428, 5.057, 15.41], [2.825, 5.533, 11.156], [3.347, 1.747, 16.407], [8.244, 7.984, 14.237], [5.363, 4.832, 17.152], [7.858, 1.835, 15.826], [5.839, 9.478, 17.781], [8.179, 4.482, 14.194], [10.404, 9.854, 13.41], [1.509, 5.246, 15.45], [4.016, 5.575, 11.85], [9.791, 10.394, 18.249], [10.47, 1.526, 15.553], [9.078, 7.523, 15.208], [9.792, 8.332, 16.026], [0.422, 7.426, 13.619], [9.274, 6.167, 15.419]]}, "structure_after_r2SCAN": {"cell_angstrom": [10.5, 10.5, 29.0], "elements": "O O Si Si Si O O O Si O O Si O O Si O Si O Si Si O O O O O Si O Si O O O O Si O Si Si O O Si O O O O Si O O O O O O Si O O Si O O O O O O Si O Si O Si Si O O O Si Si O O O O O O O Hf O O Hf O Hf O Hf Hf O Hf O Hf Hf O O Hf O O O Hf O O O O O O Hf O O Hf O O Hf O O Hf O Hf O Hf O Hf Hf Hf O Hf O Hf O O O Hf O O O O O O O O O Hf O O Hf O O O B B O O La B B O La O O O B B O O O", "tags": "11100011100110011011101000011110000000100010011110101111001111101011100022111121112122111221121122212221122111211111211112212211121212112211111211111111111111111111", "positions_angstrom": [[2.172, 7.971, 16.044], [0.291, 8.071, 11.166], [0.304, 6.672, 12.105], [5.177, 0.056, 6.882], [10.236, 8.836, 7.268], [8.065, 0.122, 8.582], [0.324, 2.335, 15.641], [2.226, 8.959, 9.702], [6.735, 0.651, 12.274], [1.141, 4.42, 7.662], [4.697, 5.555, 5.702], [1.41, 1.689, 12.05], [7.695, 10.031, 13.029], [2.021, 5.082, 5.297], [1.091, 3.98, 6.096], [3.99, 8.966, 11.621], [4.526, 9.455, 13.079], [6.965, 6.523, 6.845], [0.803, 8.192, 9.616], [5.29, 3.399, 9.04], [0.997, 6.681, 9.042], [5.476, 10.496, 8.445], [8.153, 6.735, 9.302], [4.266, 1.364, 6.483], [8.49, 2.088, 6.853], [3.159, 6.142, 5.828], [2.283, 10.496, 5.512], [6.681, 0.697, 9.231], [10.372, 1.368, 12.355], [1.752, 2.292, 10.518], [5.296, 3.707, 10.606], [9.384, 10.019, 6.472], [2.674, 8.983, 6.026], [4.204, 9.258, 6.603], [2.622, 1.268, 6.496], [8.585, 3.684, 6.509], [8.774, 4.814, 7.689], [2.877, 6.382, 7.415], [2.79, 1.751, 9.38], [6.706, 0.15, 6.276], [2.934, 7.616, 5.144], [1.292, 8.655, 6.857], [5.67, 8.337, 13.397], [8.154, 0.487, 7.004], [1.854, 2.555, 5.917], [7.789, 7.973, 11.631], [3.79, 2.85, 8.731], [5.277, 0.407, 12.918], [6.469, 2.284, 8.897], [9.471, 7.399, 7.076], [7.083, 3.14, 13.543], [7.084, 4.106, 5.918], [6.718, 5.71, 11.314], [7.225, 8.439, 13.071], [6.679, 0.224, 10.74], [3.332, 9.57, 14.09], [10.009, 3.853, 5.663], [5.543, 4.683, 8.065], [1.887, 0.046, 11.874], [9.428, 5.935, 11.562], [8.05, 6.529, 10.91], [5.825, 4.09, 13.154], [2.943, 9.868, 10.821], [2.164, 1.002, 8.055], [5.444, 4.812, 11.752], [2.068, 5.464, 8.478], [2.165, 2.433, 13.264], [3.673, 0.638, 10.154], [7.35, 2.133, 12.304], [8.352, 6.4, 7.708], [6.032, 5.204, 6.592], [10.206, 9.215, 8.849], [9.219, 2.746, 21.956], [1.713, 9.606, 21.337], [2.021, 1.198, 19.743], [9.685, 2.832, 18.099], [1.977, 6.251, 17.743], [3.982, 3.906, 15.487], [3.155, 8.007, 21.786], [9.998, 6.073, 17.778], [7.479, 3.787, 19.765], [0.794, 6.48, 16.092], [9.797, 8.09, 23.601], [5.705, 3.028, 20.662], [1.744, 1.012, 23.262], [2.924, 0.97, 21.599], [8.674, 8.014, 18.178], [4.954, 5.149, 20.659], [3.452, 1.545, 18.242], [3.973, 2.788, 21.752], [8.53, 0.827, 21.752], [0.64, 9.919, 19.55], [-0.004, 8.012, 19.344], [6.654, 4.163, 22.497], [5.839, 9.987, 20.713], [0.663, 0.04, 15.139], [9.61, 6.44, 21.715], [7.056, 7.153, 23.527], [5.781, 6.027, 22.576], [4.759, 6.423, 17.97], [9.724, 9.582, 21.461], [1.348, 2.962, 21.463], [1.824, 8.058, 23.416], [6.577, 1.573, 21.676], [4.578, 9.14, 16.7], [0.47, 6.333, 23.176], [1.567, 6.222, 21.477], [4.53, 0.893, 19.968], [5.969, 6.814, 19.614], [2.172, 4.52, 19.792], [1.736, 4.437, 23.485], [8.626, 1.087, 18.396], [5.226, 8.8, 18.897], [7.624, 8.287, 19.88], [2.541, 9.957, 15.85], [4.873, 2.953, 18.599], [8.563, 4.65, 21.717], [1.637, 5.824, 11.74], [0.833, 2.942, 19.427], [6.822, 2.141, 14.78], [0.973, 6.187, 19.494], [2.867, 4.583, 21.777], [0.355, 2.795, 23.157], [6.983, 8.857, 17.231], [8.226, 7.95, 22.122], [9.739, 0.83, 23.444], [3.3, 7.809, 17.895], [10.026, 4.648, 19.935], [7.401, 0.46, 19.702], [7.223, 9.743, 22.12], [2.223, 3.086, 15.245], [9.76, 4.621, 23.497], [8.94, 0.946, 15.137], [5.24, 7.798, 21.339], [7.284, 6.231, 21.135], [2.742, 7.643, 19.82], [3.785, 6.173, 22.837], [4.151, 9.931, 22.024], [10.037, 1.154, 20.012], [7.954, 4.282, 16.316], [8.686, 4.577, 18.32], [2.231, 9.827, 18.005], [7.444, 6.232, 18.27], [0.531, 9.68, 23.05], [7.373, 1.439, 16.891], [2.874, 5.094, 9.822], [2.016, 2.836, 17.787], [8.496, 4.7, 15.154], [2.824, 5.497, 11.158], [3.287, 1.266, 16.206], [8.003, 7.68, 14.224], [5.41, 4.408, 16.926], [7.741, 1.518, 15.615], [5.682, 8.992, 17.529], [8.308, 4.118, 13.932], [10.24, 9.748, 13.112], [1.373, 4.867, 15.247], [4.002, 5.559, 11.866], [9.624, 9.944, 18.034], [10.315, 1.169, 15.359], [8.923, 7.225, 15.111], [9.57, 7.981, 16.011], [0.303, 7.315, 13.567], [9.241, 5.874, 15.157]]}, "run_times": ["melt and quench of 2 cells with the learned potential PET-MAD, 64 runs (164 atoms): 2,804 to 8,060 s each on 4 vCPUs (AMD EPYC, Intel Xeon).", "r²SCAN relaxation, 128 runs (164 atoms): 140 to 1,223 s each on 16 vCPUs (AMD EPYC, Intel Xeon).", "HSE06 single point, 4 runs (164 atoms): 433 to 554 s each on 16 vCPUs (AMD EPYC)."]}